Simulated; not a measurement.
{"formula": "Ag2HgSiTe2Se2", "space_group": "C2", "property": "infrared spectrum", "method": {"name": "r²SCAN+rVV10, from the harmonic vibrations at Γ and the Born charges, with the response to a field in r²SCAN", "program": "dft", "known_error": "In our tests of r²SCAN on 200 measured infrared and Raman lines of 41 crystals, half of the frequencies were within 1.6% and nine in ten within 7%, soft ones worst, but no intensity was compared with a measurement."}, "notes": ["By symmetry, the optical modes are 10A + 11B, seen in both Raman and infrared spectra.", "Only a few kinds of bond are examined in naming a mode's motion, so it may also stretch others.", "The lines are at their harmonic, transverse frequencies. Stability away from Γ wasn't calculated. Intensities are areas, averaged over directions and for a mole of the formula as it's written. A relative one has the largest as 100. Brackets give the direction of the field that is absorbed. Only the main shares of the kinetic energy are given.", "The values leave out spin–orbit coupling.", "The remaining notes are on the crystal's structure and ground state.", "r²SCAN+rVV10 puts Cu's and Ag's filled d levels too high, so such a compound's gap is typically 0.6 to 1.1 eV too narrow, and can close.", "With spin–orbit coupling a gap in r²SCAN+rVV10 is usually too narrow, so it needn't be nearer the real one than the gap without."], "caution": "Some of these results are doubtful; see the notes after them.", "structure": {"cell": {"a": 13.377, "b": 6.056, "c": 6.024, "beta": 115.11}, "sites": [["Ag", "4c", 0.2454, 0, 0.292], ["Hg", "2a", 0, 0.609, 0], ["Si", "2b", 0, 0.0854, 0.5], ["Te", "4c", 0.1346, 0.8299, 0.8264], ["Se", "4c", 0.1062, 0.2772, 0.3553]], "relaxed_in": "r²SCAN+rVV10", "starting_structure": "a calculated one from the Open Quantum Materials Database"}, "values": {"infrared_active_lines": 21, "strongest_line_cm-1": 355, "its_intensity_km_per_mol": 386, "total_intensity_km_per_mol": 1490, "highest_polar_longitudinal_frequency_cm-1": 424, "lines": [{"frequency_cm-1": 20, "symmetry": "B (⊥ b)", "relative_intensity": 2, "raman_active": true, "kinetic_energy": "Hg 50%, Ag 25%, Te 19%"}, {"frequency_cm-1": 24, "symmetry": "A (∥ b)", "relative_intensity": 2, "raman_active": true, "kinetic_energy": "Hg 42%, Ag 39%, Te 16%"}, {"frequency_cm-1": 38, "symmetry": "A (∥ b)", "relative_intensity": 3, "raman_active": true, "kinetic_energy": "Ag 64%, Se 22%"}, {"frequency_cm-1": 40, "symmetry": "B (⊥ b)", "relative_intensity": 1, "raman_active": true, "kinetic_energy": "Hg 51%, Te 22%, Ag 18%"}, {"frequency_cm-1": 56, "symmetry": "B (⊥ b)", "relative_intensity": 2, "raman_active": true, "kinetic_energy": "Ag 75%, Se 16%"}, {"frequency_cm-1": 59, "symmetry": "A (∥ b)", "relative_intensity": 1, "raman_active": true, "kinetic_energy": "Ag 73%, Te 16%"}, {"frequency_cm-1": 92, "symmetry": "A (∥ b)", "relative_intensity": 27, "raman_active": true, "kinetic_energy": "Te 34%, Ag 31%, Hg 21%"}, {"frequency_cm-1": 102, "symmetry": "B (⊥ b)", "relative_intensity": 11, "raman_active": true, "kinetic_energy": "Ag 41%, Te 28%, Se 18%"}, {"frequency_cm-1": 107, "symmetry": "B (⊥ b)", "relative_intensity": 23, "raman_active": true, "kinetic_energy": "Ag 31%, Se 30%, Te 19%"}, {"frequency_cm-1": 127, "symmetry": "B (⊥ b)", "relative_intensity": 0, "raman_active": true, "kinetic_energy": "Te 68%"}, {"frequency_cm-1": 129, "symmetry": "A (∥ b)", "relative_intensity": 2, "raman_active": true, "kinetic_energy": "Te 83%"}, {"frequency_cm-1": 137, "symmetry": "A (∥ b)", "relative_intensity": 0, "raman_active": true, "kinetic_energy": "Te 54%, Se 25%, Ag 16%"}, {"frequency_cm-1": 145, "symmetry": "B (⊥ b)", "relative_intensity": 0, "raman_active": true, "kinetic_energy": "Se 60%, Te 21%"}, {"frequency_cm-1": 151, "symmetry": "B (⊥ b)", "relative_intensity": 9, "raman_active": true, "kinetic_energy": "Se 44%, Te 37%"}, {"frequency_cm-1": 155, "symmetry": "A (∥ b)", "relative_intensity": 9, "raman_active": true, "kinetic_energy": "Se 64%, Te 25%"}, {"frequency_cm-1": 166, "symmetry": "B (⊥ b)", "relative_intensity": 12, "raman_active": true, "kinetic_energy": "Se 52%, Ag 33%"}, {"frequency_cm-1": 179, "symmetry": "A (∥ b)", "relative_intensity": 5, "raman_active": true, "kinetic_energy": "Se 61%, Ag 31%"}, {"frequency_cm-1": 185, "symmetry": "A (∥ b)", "relative_intensity": 1, "raman_active": true, "kinetic_energy": "Se 70%, Te 24%"}, {"frequency_cm-1": 326, "symmetry": "B (⊥ b)", "relative_intensity": 75, "raman_active": true, "kinetic_energy": "Si 88%"}, {"frequency_cm-1": 355, "symmetry": "A (∥ b)", "relative_intensity": 100, "raman_active": true, "kinetic_energy": "Si 84%", "motion": "stretches Si–Se"}, {"frequency_cm-1": 413, "symmetry": "B (⊥ b)", "relative_intensity": 98, "raman_active": true, "kinetic_energy": "Si 84%, Se 16%", "motion": "stretches Si–Se"}]}, "ground_state": {"method": "r²SCAN+rVV10", "program": "dft", "energy_above_hull_meV_per_atom": 67, "magnetic_order": "none"}, "notes_on_the_results": {"notes": ["The second strongest line, at 413 cm⁻¹, is 98% as strong as the strongest, so a small error could make them change places.", "The Born charges, as means over directions and each element's atoms, are 1.13 for Ag, 2.77 for Hg, 2.59 for Si, −1.53 for Te and −2.27 for Se. A line's dipole needn't follow from the mean Born charges, since their principal values run from 1.89 to 3.43 for Hg, from −2.27 to −0.89 for Te and from −3.69 to −1.39 for Se.", "The lowest vibration at Γ, at 20 cm⁻¹, is too near zero to tell whether the crystal would distort."]}, "run_times": {"this_property": ["r²SCAN+rVV10 finite-difference Γ-point phonons with their ground state (8 atoms, 200 k-points): 11 s on one H100 GPU.", "r²SCAN+rVV10 finite-difference Γ-point phonons with their ground state (8 atoms, 720 k-points): 8.1 min on 16 vCPUs (AMD EPYC).", "r²SCAN DFPT permittivity and Born charges with their ground state (8 atoms, 200 k-points, further k-points of its own for the field's response): 8 s on one H100 GPU.", "Together these used 2.2 vCPU-hours and 19 s of an H100."]}}